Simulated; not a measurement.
{"formula": "CaWO4", "space_group": "I4_1/a", "property": "a U for most anions' p and metals' d shells, and the gap", "method": {"name": "ACBN0, starting from the crystal as relaxed in r²SCAN", "program": "Octopus 16.4; Quantum ESPRESSO 7.5", "run_in": "PBEsol+U by ACBN0", "as_run": ["Octopus calculated a U, less its J, for each shell below, from its own orbitals and occupations by ACBN0, self-consistently in PBEsol, without spin or spin–orbit coupling and with no atom moved."], "by_quantity": ["band gap: PBEsol with ACBN0's U's"], "in_general": "ACBN0 gives most anions' p shells and most metals' filled or filling d shells a U, from their Hartree–Fock energy, self-consistently in PBEsol without spin–orbit coupling. Its orbitals aren't orthogonalised, which can change gaps by 1 eV. A magnet starts from its ground state's order, and its orbitals' states aren't searched. On 67 crystals, four magnetic, our tests missed measured gaps by 0.5 eV on average, and by up to 2.4. Octopus calculates the U's and the bands, and Quantum ESPRESSO checks the gap with the same U's. Our own scripts read the gaps from them."}, "notes": ["Octopus calculated a U, less its J, for each shell below, from its own orbitals and occupations by ACBN0, self-consistently in PBEsol, without spin or spin–orbit coupling and with no atom moved.", "Hubbard U: W 5d 0.78 and O 2p 8.13 eV. No other shell gets one. A state counts towards a U by its share on that shell, so the U is smaller, often by half, where the shell's band mixes with another.", "The band edges were sought on the k-mesh, and at the ground state's own edges and nearest valleys."], "values": {"band_gap_by_ACBN0_in_eV": 5.25, "mean_U_of_the_most_electronegative_anion's_p_shell_by_ACBN0_in_eV": 8.1}, "structure": {"origin_choice": 2, "cell": {"a": 5.241, "c": 11.345}, "sites": [["Ca", "4a", 0, 0.25, 0.125], ["W", "4b", 0, 0.25, 0.625], ["O", "16f", 0.1539, 0.0086, 0.7109]], "relaxed_in": "r²SCAN", "starting_structure": "a measured one from the Crystallography Open Database"}, "notes_on_the_results": {"notes": ["Band gap: those U's give 5.25 eV (Quantum ESPRESSO, which checks it, gives 5.28 eV). It is direct. In plain PBEsol, on the same structure, the gap is 4.15 eV."]}, "run_times": {"this_calculation": ["Octopus, PBEsol ACBN0 self-consistent DFT+U ground state with a second run without U (12 atoms, 32 k-points, 40×32×40 real-space grid): 12 min on 16 vCPUs (AMD EPYC)."]}}